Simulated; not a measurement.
{"formula": "BaIrZn3", "space_group": "P4/nmm", "property": "electric field gradients and quadrupole couplings", "method": {"name": "r²SCAN", "program": "dft", "known_error": "In our tests on 74 crystals, 83 quadrupole couplings of various elements lay typically 10% from the measured ones, and within 25% four times in five, though small ones can be far off."}, "notes": ["Spin–orbit coupling is left out, which can move the gradients at and beside Ir. In our tests it moved some heavy elements' by next to nothing, and Bi's in Bi₂Se₃ by over half."], "caution": "Some of these results are doubtful; see the notes after them.", "values": {"sites": null}, "structure": {"origin_choice": 2, "cell": {"a": 6.885, "c": 4.869}, "sites": [["Ba", "2a", 0.75, 0.25, 0], ["Ir", "2c", 0.25, 0.25, 0.4856], ["Zn", "2c", 0.25, 0.25, 0.9858], ["Zn", "4e", 0, 0, 0.5]], "relaxed_in": "r²SCAN", "starting_structure": "a calculated one from the Open Quantum Materials Database"}, "ground_state": {"method": "r²SCAN", "program": "dft", "energy_above_hull_meV_per_atom": 0, "magnetic_order": "none"}, "notes_on_the_results": {"notes": ["The gradients are for atoms at rest. Vzz is the tensor's principal value of largest size, in 10²¹ V/m², and η its asymmetry. C_Q is the size of eQVzz/h, for ¹⁹¹Ir, which has spin 3/2 and Q = +816 mb (Stone, IAEA, INDC(NDS)-0833, 2021). A site's number counts its element's sites in the structure's order. None is given as a value, since a gradient at Ir didn't settle.", "The gradient at Ir didn't settle, since its Vzz of about +0.03 changes by 0.14 on a coarser mesh of k-points.", "Vzz at other sites: Ba +0.06, Zn1 −14.6, Zn2 −14.7. Vzz at Ba is unsure, since it changes much with the k-points.", "At another element's site that isn't called unsure, a coarser mesh of k-points may change the gradient by up to a quarter, or by 0.04 × 10²¹ V/m² where it is small.", "The remaining notes are on the crystal's structure and ground state.", "The crystal's relaxation moved far from the starting structure."]}, "run_times": {"this_property": ["r²SCAN single point with electric field gradients (10 atoms, 1,764 k-points, 800 eV cutoff): 49 s on 16 vCPUs (AMD EPYC).", "r²SCAN single point with electric field gradients (10 atoms, 800 k-points, 800 eV cutoff): 3.2 min on 4 vCPUs (Intel Xeon).", "Together these used 26 vCPU-minutes."]}}